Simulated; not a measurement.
{"series": "The resistivity of Ti in place of an atom in conductors for wiring (those whose own defects typically add over 60 µΩ·cm per at.%)", "what_changes": "the conductor, and the site in a compound", "about": "These values are gathered from the members' own records, and the series may have further members that aren't given here. A pair of members is compared in the methods that have both. The methods disagree on it if two put it in opposite orders, each by more than any stated margin, and it's otherwise too close to tell if one is within that margin. Signs are counted likewise. A percentage is null where the mean size is within the margin. Agreement between methods doesn't show that they're right.", "quantities": [{"quantity": "the added resistivity in the dilute limit, in µΩ·cm per at.%, as a mean over directions", "methods_and_checks": ["The cold residual resistivity of a lone relaxed defect, by plane-wave PAW DFT, with no spin–orbit coupling. This method passed its lab check on elemental metals. The main method differed from the measured residual resistivities of 67 solutes and vacancies, in 12 elemental metals, by 30% on average, where our limit for passing is 35%. The 6 vacancies were off by a factor of 1.6 on average (5 too high), and the 12 solutes in cobalt by a factor of 1.6 on average (11 too low). The worst was a magnetic solute, too low by a factor of 4.9 in r²SCAN, but within a quarter in three other functionals. The main method differed from 6 less certain values, among them Ru's only two, by a factor of 2.3 on average. We found no measurement for Rh, Ir or a compound."], "members": [{"member": "CoSi: Ti on the Co site", "r²SCAN": 1190.0, "PBEsol": 3140.0, "RPBE": 3140.0}, {"member": "CoSi: Ti on the Si site", "note": "Its final runs have a smearing of 0.03 eV, in place of our usual 0.1, unless this note says otherwise. Defects add very much in this crystal, as they do in semimetals. The value is only the slope at vanishing concentration, with the pure, cold crystal's Fermi level. A whole at.% would shift and blur the bands, and may add far less, as it may at room temperature.", "r²SCAN": 56.2, "PBEsol": 46.2, "RPBE": 47.5, "LAK": 68.9}, {"member": "MoSi2: Ti on the Mo site", "note": "Defects add very much in this crystal, as they do in semimetals. The value is only the slope at vanishing concentration, with the pure, cold crystal's Fermi level. A whole at.% would shift and blur the bands, and may add far less, as it may at room temperature. The small cell's value is 46% higher, so the large one's may not have converged. In r²SCAN, PBEsol, RPBE and LAK the program warns that the defect's disturbance fills the supercell.", "r²SCAN": 85.9, "PBEsol": 73.2, "RPBE": 78.4, "LAK": 102.0}, {"member": "MoSi2: Ti on the Si site", "note": "Defects add very much in this crystal, as they do in semimetals. The value is only the slope at vanishing concentration, with the pure, cold crystal's Fermi level. A whole at.% would shift and blur the bands, and may add far less, as it may at room temperature.", "r²SCAN": 14.8, "PBEsol": 15.8, "RPBE": 15.0, "LAK": 13.6}, {"member": "Al3Nb: Ti on the Al site 2b", "note": "Its final runs have a smearing of 0.03 eV, in place of our usual 0.1, unless this note says otherwise. Defects add very much in this crystal, as they do in semimetals. The value is only the slope at vanishing concentration, with the pure, cold crystal's Fermi level. A whole at.% would shift and blur the bands, and may add far less, as it may at room temperature.", "r²SCAN": 66.2, "PBEsol": 71.4, "RPBE": 66.1, "LAK": 54.9}, {"member": "Al3Nb: Ti on the Al site 4d", "note": "Its final runs have a smearing of 0.03 eV, in place of our usual 0.1, unless this note says otherwise. Defects add very much in this crystal, as they do in semimetals. The value is only the slope at vanishing concentration, with the pure, cold crystal's Fermi level. A whole at.% would shift and blur the bands, and may add far less, as it may at room temperature. The small cell's value is 16% higher, so the large one's may not have converged.", "r²SCAN": 42.0, "PBEsol": 37.6, "RPBE": 41.4, "LAK": 53.0}, {"member": "Al3Nb: Ti on the Nb site", "note": "Its final runs have a smearing of 0.03 eV, in place of our usual 0.1, unless this note says otherwise. Defects add very much in this crystal, as they do in semimetals. The value is only the slope at vanishing concentration, with the pure, cold crystal's Fermi level. A whole at.% would shift and blur the bands, and may add far less, as it may at room temperature. The small cell's value is 30% lower, so the large one's may not have converged.", "r²SCAN": 82.5, "PBEsol": 64.6, "RPBE": 69.6, "LAK": 98.8}, {"member": "RhSi: Ti on the Rh site", "note": "Defects add very much in this crystal, as they do in semimetals. The value is only the slope at vanishing concentration, with the pure, cold crystal's Fermi level. A whole at.% would shift and blur the bands, and may add far less, as it may at room temperature.", "r²SCAN": 260.0, "PBEsol": 258.0, "RPBE": 263.0, "LAK": 266.0}, {"member": "RhSi: Ti on the Si site", "note": "Defects add very much in this crystal, as they do in semimetals. The value is only the slope at vanishing concentration, with the pure, cold crystal's Fermi level. A whole at.% would shift and blur the bands, and may add far less, as it may at room temperature.", "r²SCAN": 75.1, "PBEsol": 79.8, "RPBE": 86.2, "LAK": 73.2}, {"member": "VSi2: Ti on the Si site", "note": "Defects add very much in this crystal, as they do in semimetals. The value is only the slope at vanishing concentration, with the pure, cold crystal's Fermi level. A whole at.% would shift and blur the bands, and may add far less, as it may at room temperature.", "r²SCAN": 46.2, "PBEsol": 44.4, "RPBE": 44.6, "LAK": 48.2}, {"member": "VSi2: Ti on the V site", "note": "Defects add very much in this crystal, as they do in semimetals. The value is only the slope at vanishing concentration, with the pure, cold crystal's Fermi level. A whole at.% would shift and blur the bands, and may add far less, as it may at room temperature.", "r²SCAN": 21.2, "PBEsol": 18.0, "RPBE": 18.6, "LAK": 23.8}, {"member": "WSi2: Ti on the Si site", "note": "Defects add very much in this crystal, as they do in semimetals. The value is only the slope at vanishing concentration, with the pure, cold crystal's Fermi level. A whole at.% would shift and blur the bands, and may add far less, as it may at room temperature.", "r²SCAN": 12.2, "PBEsol": 13.3, "RPBE": 12.6, "LAK": 11.1}, {"member": "WSi2: Ti on the W site", "note": "Defects add very much in this crystal, as they do in semimetals. The value is only the slope at vanishing concentration, with the pure, cold crystal's Fermi level. A whole at.% would shift and blur the bands, and may add far less, as it may at room temperature. The small cell's value is 64% higher, so the large one's may not have converged. In r²SCAN, PBEsol, RPBE and LAK the program warns that the defect's disturbance fills the supercell.", "r²SCAN": 54.9, "PBEsol": 47.5, "RPBE": 50.4, "LAK": 60.7}], "agreement": {"margin": 0.1, "PBEsol against r²SCAN": {"on_each_member's_sign": {"agree": 13, "disagree": 0}, "on_each_pair's_order": {"agree": 74, "disagree": 4}, "mean_difference": 146.0, "mean_absolute_difference_as_percent_of_the_mean_size": 100.7, "mean_absolute_difference_in_changes_between_members_as_percent_of_their_mean_size": 137.2}, "RPBE against r²SCAN": {"on_each_member's_sign": {"agree": 13, "disagree": 0}, "on_each_pair's_order": {"agree": 75, "disagree": 3}, "mean_difference": 148.0, "mean_absolute_difference_as_percent_of_the_mean_size": 99.8, "mean_absolute_difference_in_changes_between_members_as_percent_of_their_mean_size": 136.6}, "LAK against r²SCAN": {"on_each_member's_sign": {"agree": 12, "disagree": 0}, "on_each_pair's_order": {"agree": 63, "disagree": 3}, "mean_difference": 4.75, "mean_absolute_difference_as_percent_of_the_mean_size": 10.8, "mean_absolute_difference_in_changes_between_members_as_percent_of_their_mean_size": 15.9}}}]}